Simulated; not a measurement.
{"formula": "Ca4Ni4Ge3", "space_group": "Cmcm", "property": "surface energy and work function", "of": {"face": "(0 1 0)", "termination": "2 Ca, with half a plane of Ca at 0.59 Å, Ge at 0.94 Å and 2 Ni at 2.20 Å beneath it as cut"}, "method": {"name": "r²SCAN on a slab", "program": "dft", "known_error": "In our r²SCAN tests, work functions were 0.2 eV too low on average and up to 0.7 (37 faces of 16 crystals), and five elements' mean surface energies within 21% of measurement; compounds' are untested."}, "notes": ["The slab has no spin, so any moment that Ni would take up at the face is left out.", "The surface stress is rough: in our test on one face of a metal, it went from 0.8 to 1.9 N/m with the mesh and the thickness.", "The cut isn't flat, but goes round some atoms.", "The slab is bare and stoichiometric. A learned potential (PET-OMat) chose its cut and starting positions, from which r²SCAN relaxed it. A reconstruction may have been missed, and no other thickness was tried."], "caution": "Some of these results are doubtful; see the notes after them.", "values": {"surface_energy_J_per_m2": 0.88, "work_function_eV": 2.56, "tensile_surface_stress_averaged_over_directions_N_per_m": 1.2, "outer_atoms_move_out_from_slab_middle_A": {"Ca": {"least": -0.3, "greatest": -0.03}}}, "structure": {"cell": {"a": 4.151, "b": 10.354, "c": 19.668}, "sites": [["Ca", "4a", 0, 0, 0], ["Ca", "4c", 0, 0.2697, 0.25], ["Ca", "8f", 0, 0.4427, 0.6501], ["Ni", "8f", 0, 0.1556, 0.6426], ["Ni", "8f", 0, 0.2715, 0.5338], ["Ge", "4c", 0, 0.9669, 0.25], ["Ge", "8f", 0, 0.2846, 0.0869]], "relaxed_in": "r²SCAN", "starting_structure": "a calculated one from the Materials Project", "slab": {"atoms": 44, "thickness_A": 10.4, "surface_cell": {"a": 4.15, "b": 19.67, "gamma": 90.0}}}, "ground_state": {"method": "r²SCAN", "program": "dft", "energy_above_hull_meV_per_atom": 0, "magnetic_order": "none"}, "notes_on_the_results": {"notes": ["The final run, on a finer mesh than the relaxation's, leaves forces of up to 0.08 eV/Å, so the moves are rough.", "The cut breaks 19.6 Ca–Ge (3.14 to 3.49 Å), 19.6 Ca–Ni (2.89 to 3.23 Å) and 14.7 Ca–Ca (3.61 to 3.66 Å) bonds per nm², for the two new faces together."]}, "run_times": {"this_property": ["The learned potential PET-OMat, first guess at the structure, which DFT may not use (22 atoms): 12 s on 4 vCPUs (Intel Xeon).", "The learned potential PET-OMat, screening and relaxations of candidate slabs, 3 runs (at most 112 atoms): from 48 s (1 face) to 3.0 min (13 faces) on 16 vCPUs (AMD EPYC), summing to 5.0 min.", "r²SCAN relaxation in a fixed cell, 3 runs (cell with vacuum): from 58 s (22 atoms, 81 k-points, 5 steps) to 2.7 min (110 atoms, 8 k-points, 4 steps) on 16 vCPUs (AMD EPYC), summing to 5.5 min.", "r²SCAN single point, 2 runs: 1.7 min (22 atoms, 546 k-points) and 3.4 min (44 atoms, 42 k-points, cell with vacuum) on 4 vCPUs.", "r²SCAN single point, 4 runs: from 63 s (22 atoms, 784 k-points) to 3.0 min (22 atoms, 576 k-points) on 16 vCPUs (AMD EPYC), summing to 7.4 min.", "Together these used 5.1 vCPU-hours.", "These runs were for 3 cuts of its faces together."]}}